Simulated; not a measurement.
{"formula": "BaYCuTe3", "space_group": "Cmcm", "property": "point defect", "of": {"defect": "Yb on Y's site"}, "method": {"name": "r²SCAN+rVV10 supercell at one k-point, searched from several starting structures in PBEsol, corrected for its size, and set against HSE06's band edges", "program": "VASP 6.6.1, with our DFT code for the band edges and the permittivity, and pydefect 0.10.1 for the correction", "known_error": "Levels of a 4f shell weren't checked against measurement, but in r²SCAN Eu's lay 1.1 and 2.9 eV nearer the valence band, in two crystals, than an empirical model of spectra puts them; formation energies were 0.5 eV off for Schottky and Frenkel pairs, nearly all in halides, and a like calculation of neutral oxygen vacancies was 0.8 eV off."}, "notes": ["Charges from +1 to −1 were calculated, in a supercell of 48 atoms whose images lie 9.9 Å apart. There, at one mean-value k-point, away from Γ, VASP relaxed nine defect structures with PBEsol, and then, with r²SCAN+rVV10, the best at each charge that the defect held. A relaxation stops, often at its first step in the second functional, once it is predicted to gain under 4 meV more in the first or 8 meV in the second, and that gain is counted. One that runs out of steps may have up to 50 meV left. The size correction (after Kumagai and Oba) uses a static permittivity of 13.5 to 17.6 by axis.", "Only the nearest neighbours are listed, so longer bonds may be left out.", "The remaining notes are on the crystal's structure and ground state.", "r²SCAN+rVV10 puts Cu's and Ag's filled d levels too high, so such a compound's gap is typically 0.6 to 1.1 eV too narrow, and can close.", "With spin–orbit coupling a gap in r²SCAN+rVV10 is usually too narrow, so it needn't be nearer the real one than the gap without."], "caution": "Some of these results are doubtful; see the notes after them.", "structure": {"cell": {"a": 4.41, "b": 14.79, "c": 11.355}, "sites": [["Ba", "4c", 0, 0.2507, 0.25], ["Y", "4a", 0, 0, 0], ["Cu", "4c", 0, 0.5334, 0.25], ["Te", "4c", 0, 0.9306, 0.25], ["Te", "8f", 0, 0.3625, 0.5613]], "relaxed_in": "r²SCAN+rVV10", "starting_structure": "a measured one from the Crystallography Open Database"}, "values": {"stable_charges": null, "transition_levels": null, "formation_energy_with_fermi_level_at_valence_band_top_eV": null, "formation_energy_with_fermi_level_in_mid_gap_eV": null}, "ground_state": {"method": "r²SCAN+rVV10", "program": "our DFT code", "energy_above_hull_meV_per_atom": 0, "magnetic_order": "none"}, "notes_on_the_results": {"notes": ["The band edges are HSE06's, by our DFT code, 1.2 eV apart. Aligned by the mean electrostatic potential, HSE06's valence-band top lies 0.36 eV below r²SCAN+rVV10's, and its conduction-band bottom 0.06 eV above r²SCAN+rVV10's, whose gap is 0.74 eV with the supercell's settings. These values leave out spin–orbit coupling, which narrows the ground state's gap by 0.19 eV. Unless it is said below, a deep level stays put while those edges move, so its depth changes by that edge's shift.", "The defect's levels aren't settled, since at a charge of +1 a run didn't finish or didn't settle.", "The study goes on without counting those runs of the defect, so none of the numbers below is settled. As the Fermi level rises through the gap, the defect's charge goes from 0 to −1. (0/−1) lies 0.66 eV above the valence-band top and 0.50 eV below the conduction-band bottom. A missing state could only deepen the acceptor level.", "At a charge of −1, it has 6 Te at 3.01 to 3.12 Å and 4 Cu at 3.64 Å, where Y had 6 Te at 3.02 to 3.08 Å and 4 Cu at 3.63 Å. At a charge of 0, with one unpaired electron and 60% of the atoms' spin on one Yb, it has 6 Te at 3.00 to 3.10 Å and 4 Cu at 3.64 Å, where Y had 6 Te at 3.02 to 3.08 Å and 4 Cu at 3.63 Å.", "Formation energy, not settled: 0.01 eV with the Fermi level in mid-gap (0.01 eV at the valence-band top and −0.49 eV at the conduction-band bottom), under the conditions of growth that favour the defect most, with chemical potentials, counted from the elements at 0 K, of −3.50 eV for Yb and −4.06 eV for Y, in equilibrium with solid BaYbCuTe₃ (structure by analogy). Where the energy is below zero, the defect would form until it had moved the Fermi level.", "At a charge of −1 the defect can capture a hole from the valence-band top, which frees 0.66 eV. Its luminescence isn't settled, since its levels aren't, so these numbers are only for information. The atoms then move, by 1.0 amu^½ Å in mass-weighted distance, and give 0.08 eV to phonons, so the emission peaks at 0.58 eV. Of that relaxation, 0.07 eV is the correction for the cell's size, mostly for the ions' polarisation beyond it. The motion and its forces are only those within the cell. They relax too little within the cell for the phonons' energy to be told from noise, but by a classical estimate the band is 0.15 eV wide at half its height at 300 K. The two states' parabolas cross 1.1 eV up, which is the classical barrier to capture without light. Any error in HSE06's gap passes into these energies.", "At a charge of +1 and −1 at least one starting structure didn't settle, or rearranged the whole cell, and is left out. Where Yb has a partly filled d or f shell, its levels are less sure, since r²SCAN misplaces such a shell. Spin–orbit coupling is left out, though it is strong in the f shell of Yb. Not every starting structure settled in the search for a distortion that traps a hole at a charge of −1, so a lower state at a charge of 0 may have been missed."]}, "run_times": {"this_property": ["Our DFT code, r²SCAN single point, 2 runs (12 atoms): 10 s (24 k-points) and 18 s (120 k-points) on 4 vCPUs (AMD EPYC).", "Our DFT code, r²SCAN single point with band energies (12 atoms, 80 k-points, bands at 82 k-points): 15 s on 16 vCPUs (AMD EPYC).", "Our DFT code, r²SCAN single point with band energies (12 atoms, 80 k-points, bands at 17 k-points): 11 s on 4 vCPUs (AMD EPYC).", "Our DFT code, HSE06 single point with band energies (12 atoms, 48 k-points, bands at 1 k-point): 3.0 min on 16 vCPUs (AMD EPYC).", "Our DFT code, HSE06 single point (12 atoms, 48 k-points): 2.6 min on 16 vCPUs (AMD EPYC).", "Our DFT code, r²SCAN single point with band energies (12 atoms, 81 k-points, bands at 4 k-points): 20 s on 4 vCPUs (AMD EPYC).", "Our DFT code, r²SCAN DFPT Γ-point phonons, permittivity and Born charges with their ground state (12 atoms, 80 k-points, 605-point k-mesh for the density and further k-points of its own for the field's response): 2.7 min on 16 vCPUs (AMD EPYC).", "pydefect, finite-size charge corrections, 10 runs: 2 to 3 s each on 4 vCPUs (AMD EPYC), summing to 24 s.", "Its runs, timed or not, include those on the perfect crystal, and any on an element, but not those behind its hull of competing phases."]}}